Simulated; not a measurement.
{"formula": "La3Cu3Ga8", "space_group": "Immm", "property": "relaxed structure and formation energy", "method": {"name": "r²SCAN", "program": "dft", "known_error": "On alloys and other crystals with few anions or none in our tests, it missed measured formation enthalpies by 0.05 eV per atom and volumes by 1.5% on average. Its competing phases and elements may have used any of our builds. Put on one zero, their energies agreed within 0.13 meV per atom in nine of ten, but about one magnetic run in fifty ended in another state."}, "notes": ["A learned potential took the relaxation's first steps, and DFT finished it. No distortion of lower symmetry was looked for, except any that an order of spins or orbitals brings, so the crystal may be unstable against one.", "The hull is built from a list of measured and predicted phases of these elements, in the same method. Most of those were relaxed by a learned potential and then loosely by DFT, which in a few left the potential's cell as it was.", "In our tests the cohesive energies of 22 transition metals missed by 0.4 eV per atom on average, and a compound carries its elements' errors in proportion.", "The states at the Fermi level are averaged over about 0.1 eV.", "A label such as La1 counts that element's sites, in the structure's order.", "The formation energy is relative to double hcp La, fcc Cu and α-Ga.", "Our list of phases has no other structure of this formula, so none was compared."], "values": {"formation_energy_eV_per_atom": -0.512, "energy_above_hull_meV_per_atom": 100, "cohesive_energy_eV_per_atom": 3.81, "band_gap_eV": 0.0, "states_at_fermi_level_per_eV_per_atom": 0.21, "unenhanced_sommerfeld_coefficient_mJ_per_K2_per_mol_of_atoms": 0.5, "density_g_per_cm3": 7.25, "volume_Å3_per_atom": 19.06, "magnetic_order": "none", "dimensions_of_bonding": 3, "is_polar": false, "nearest_neighbours_Å": {"Cu–Ga": 2.55, "La–Ga": 3.1}, "neighbours": {"La1": "12 Ga (4 at 3.19 and 8 at 3.25 Å), 4 Cu at 3.64 Å and 2 La at 3.89 Å", "La2": "12 Ga at 3.10 to 3.48 Å, 4 Cu (2 at 3.13 and 2 at 3.37 Å) and 1 La at 3.89 Å", "Cu1": "4 Ga at 2.62 Å, 4 Cu at 2.85 Å and 4 La at 3.37 Å [cuboctahedron]", "Cu2": "6 Ga (2 at 2.55 and 4 at 2.79 Å), 2 Cu at 2.85 Å and 2 La at 3.13 Å", "Ga1": "3 Cu (1 at 2.62 and 2 at 2.79 Å), 3 Ga (2 at 2.62 and 1 at 2.83 Å) and 4 La (2 at 3.10, 1 at 3.19 and 1 at 3.48 Å) [1 more Ga at 3.40 Å]", "Ga2": "1 Cu at 2.55 Å, 4 Ga (3 at 2.62 and 1 at 2.83 Å) and 5 La (2 at 3.19, 2 at 3.25 and 1 at 3.43 Å)"}, "lowest_mixture_of_other_formulas": [{"formula": "LaCuGa3", "space_group": "I4mm", "share_of_atoms": 0.612, "formation_energy_eV_per_atom": -0.608}, {"formula": "LaGa2", "space_group": "P6/mmm", "share_of_atoms": 0.245, "formation_energy_eV_per_atom": -0.819, "structure_is_from": "the Materials Project"}, {"formula": "LaCu9Ga4", "space_group": "I4/mcm", "share_of_atoms": 0.143, "formation_energy_eV_per_atom": -0.272, "structure_is_by_analogy": true}], "energy_above_that_mixture_meV_per_atom": 100}, "structure": {"cell": {"a": 4.41, "b": 9.393, "c": 12.884}, "sites": [["La", "2a", 0, 0, 0], ["La", "4i", 0, 0, 0.3019], ["Cu", "2d", 0.5, 0, 0.5], ["Cu", "4h", 0, 0.1922, 0.5], ["Ga", "8l", 0, 0.2873, 0.1318], ["Ga", "8l", 0, 0.3605, 0.345]], "relaxed_in": "r²SCAN", "before_relaxation": {"source": "a calculated one from the Alexandria database", "space_group": "Immm", "cell": {"a": 4.44, "b": 9.445, "c": 12.992}, "sites": [["La", "2a", 0, 0, 0], ["La", "4i", 0, 0, 0.3016], ["Cu", "2d", 0.5, 0, 0.5], ["Cu", "4h", 0, 0.189, 0.5], ["Ga", "8l", 0, 0.2881, 0.1325], ["Ga", "8l", 0, 0.3611, 0.3451]]}}, "notes_on_the_results": {"notes": ["The relaxed crystal is itself among the listed phases, one built by analogy with a form of Lu₃Cu₃Ga₈.", "No lower state came from starting with parallel spins.", "It has no gap, as the valence and conduction bands overlap, by at least 0.54 eV."]}, "run_times": {"relaxation_and_ground_state": ["The learned potential PET-MAD, first guess at the structure, which DFT may not use (14 atoms): 19 s on 4 vCPUs (AMD EPYC).", "r²SCAN single point, 2 runs (14 atoms): 8 s (135 k-points, light settings) and 10 s (40 k-points, spin-polarised) on 4 vCPUs (AMD EPYC).", "r²SCAN single point, 3 runs (14 atoms): from 14 s (135 k-points, spin-polarised, light settings) to 18 s (400 k-points) on 16 vCPUs (Intel Xeon), summing to 49 s.", "r²SCAN relaxation (14 atoms, 135 k-points, 6 steps): 13 s on 16 vCPUs (AMD EPYC).", "r²SCAN single point with band energies, 4 runs (14 atoms, 189 k-points): from 13 s (bands at 20 k-points) to 59 s (bands at 477 k-points) on 16 vCPUs, summing to 2.1 min.", "Together these used 53 vCPU-minutes."]}}